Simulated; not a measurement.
{"formula": "TiRh4Zn3", "space_group": "I4/mmm", "property": "plasma frequency and Fermi velocity", "method": {"name": "r²SCAN", "program": "The DFT code and BoltzTraP2 26.3.1", "known_error": "In our tests on 28 metals, its plasma frequencies missed the measured ones by 13% in the median and were mostly too high, most of all in the magnets Fe and FeSn, at 1.7 and 2.6 times the measured."}, "notes": ["BoltzTraP2 interpolated the bands from 180 irreducible k-points. The sums over the Fermi surface are at 300 K, without spin–orbit coupling. The plasma frequency is Drude's, unscreened. All electrons are taken to have one mean free path λ, which isn't calculated. Correlations that make electrons heavier are left out."], "values": {"plasma_frequency_eV": 4.43, "rms_fermi_velocity_1e5_m_per_s": 4.75, "resistivity_times_mean_free_path_1e-16_ohm_m2": 12.4, "lowest_plasma_frequency_eV": 4.12, "highest_plasma_frequency_eV": 4.57, "resistivity_times_mean_free_path_along_best_axis_1e-16_ohm_m2": 11.8, "resistivity_times_mean_free_path_along_worst_axis_1e-16_ohm_m2": 13.9}, "structure": {"cell": {"a": 4.247, "c": 12.001}, "sites": [["Ti", "2a", 0, 0, 0], ["Rh", "8g", 0, 0.5, 0.126], ["Zn", "2b", 0, 0, 0.5], ["Zn", "4e", 0, 0, 0.2515]], "relaxed_in": "r²SCAN", "starting_structure": "a calculated one from the Alexandria database"}, "ground_state": {"method": "r²SCAN", "program": "dft", "energy_above_hull_meV_per_atom": 0, "magnetic_order": "none"}, "notes_on_the_results": {"notes": ["The plasma frequency is 4.57 eV in the ab plane and 4.12 along c, with a root mean square of 4.43. On their own k-mesh, these sums have 0.45 states per eV and atom at the Fermi level.", "The resistivity times λ is 11.8 × 10⁻¹⁶ Ω m² in the ab plane and 13.9 along c, with a harmonic mean of 12.4."]}, "run_times": {"this_property": ["r²SCAN single point with band energies, 2 runs (8 atoms, 400 k-points): 11 s (bands at 87 k-points) and 20 s (bands at 180 k-points) on 4 vCPUs (AMD EPYC).", "r²SCAN single point with band energies (8 atoms, 400 k-points, bands at 320 k-points): 11 s on 16 vCPUs (AMD EPYC).", "BoltzTraP2, band interpolation and Boltzmann transport, 2 runs (8 atoms, 6 bands): 7 s (180 irreducible k-points) and 8 s (87 irreducible k-points) on 4 vCPUs (AMD EPYC).", "Together these used 6.0 vCPU-minutes."]}}